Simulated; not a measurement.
{"formula": "W2MoSe2S4", "space_group": "P-6m2", "property": "relaxed structure and formation energy", "method": {"name": "r²SCAN+rVV10", "program": "our DFT code", "known_error": "On layered crystals in our tests, it missed measured formation enthalpies by 0.08 eV per atom and volumes by 1.9% on average. Its competing phases and elements may have used any of our builds. Put on one zero, their energies agreed within 0.13 meV per atom in nine of ten, but about one magnetic run in fifty ended in another state."}, "notes": ["A learned potential took the relaxation's first steps, and DFT finished it. No distortion of lower symmetry was looked for, except any that an order of spins or orbitals brings, so the crystal may be unstable against one.", "The values with spin–orbit coupling rest on a further run, with no atom moved. All the others leave it out. In our tests on six compounds, our DFT code and VASP differed by 0.01 eV per atom on average in the coupling's effect on the formation energy.", "The hull is built from a list of measured and predicted phases of these elements, in the same method. Most of those were relaxed by a learned potential and then loosely by DFT, which in a few left the potential's cell as it was.", "In our tests the cohesive energies of 22 transition metals missed by 0.4 eV per atom on average, and a compound carries its elements' errors in proportion.", "A label such as S1 counts that element's sites, in the structure's order.", "Through its 6 S, W shares edges with 6 W. Through its 6 Se, Mo shares edges with 6 Mo.", "The formation energy is relative to bcc W, bcc Mo, trigonal Se and orthorhombic S₈.", "The gap in r²SCAN+rVV10 is typically 20 to 30% too narrow, by our tests."], "caution": "Some of these results are doubtful; see the notes after them.", "structure": {"cell": {"a": 3.21, "c": 19.655}, "sites": [["W", "2g", 0, 0, 0.327], ["Mo", "1c", "1/3", "2/3", 0], ["Se", "2g", 0, 0, 0.086], ["S", "2h", "1/3", "2/3", 0.2481], ["S", "2h", "1/3", "2/3", 0.4058]], "relaxed_in": "r²SCAN+rVV10", "before_relaxation": {"source": "a calculated one from the Alexandria database", "space_group": "P-6m2", "cell": {"a": 3.231, "c": 21.922}, "sites": [["W", "2g", 0, 0, 0.3265], ["Mo", "1c", "1/3", "2/3", 0], ["Se", "2g", 0, 0, 0.0779], ["S", "2h", "1/3", "2/3", 0.2554], ["S", "2h", "1/3", "2/3", 0.3976]]}}, "values": {"formation_energy_eV_per_atom": -0.842, "energy_above_hull_meV_per_atom": 20, "cohesive_energy_eV_per_atom": 5.34, "band_gap_eV": 1.12, "gap_is_direct": false, "least_direct_gap_eV": 1.28, "density_g_per_cm3": 7.1, "volume_Å3_per_atom": 19.49, "magnetic_order": "none", "formation_energy_with_spin_orbit_eV_per_atom": -0.825, "band_gap_with_spin_orbit_eV": 1.07, "least_direct_gap_with_spin_orbit_eV": 1.16, "dimensions_of_bonding": 2, "is_polar": false, "nearest_neighbours_Å": {"W–S": 2.42, "Mo–Se": 2.51}, "neighbours": {"W": "6 S at 2.42 Å and 6 W at 3.21 Å [WS₆ trigonal prism]", "Mo": "6 Se at 2.51 Å and 6 Mo at 3.21 Å [MoSe₆ trigonal prism]", "Se": "3 Mo at 2.51 Å", "S1": "3 W at 2.42 Å", "S2": "3 W at 2.42 Å"}, "lowest_mixture_of_other_formulas": [{"formula": "WS2", "space_group": "P6_3/mmc", "share_of_atoms": 0.667, "formation_energy_eV_per_atom": -0.916, "structure_is_from": "the Materials Project"}, {"formula": "MoSe2", "space_group": "R3m", "share_of_atoms": 0.333, "formation_energy_eV_per_atom": -0.754, "structure_is_from": "the Materials Project"}], "energy_above_that_mixture_meV_per_atom": 20}, "notes_on_the_results": {"notes": ["In a separate calculation of its elastic constants at 0 K, a strain lowered the structure's energy, so it came out mechanically unstable. These values are for it undistorted.", "The strongest bonds, judged by their lengths, form layers, and the shortest contact between those is Se–S at 3.69 Å.", "Another structure of this formula, one from the Materials Project in space group P-6m2 too but with its atoms arranged differently, lies 15 meV per atom above the crystal.", "No moments survive from a start with parallel spins.", "The band gap is indirect, from A to K. The least direct gap lies at H."]}, "run_times": {"relaxation_and_ground_state": ["The learned potential PET-MAD, first guess at the structure, which DFT may not use (9 atoms): 16 s on 4 vCPUs (AMD EPYC).", "Our DFT code, r²SCAN+rVV10 single point, 2 runs (9 atoms): 8 s (36 k-points) and 19 s (98 k-points, spin-polarised) on 4 vCPUs (AMD EPYC).", "Our DFT code, r²SCAN+rVV10 relaxation (9 atoms, 98 k-points, 7 steps): 30 s on 4 vCPUs (AMD EPYC).", "Our DFT code, r²SCAN+rVV10 relaxation (9 atoms, 288 k-points, 2 steps): 8 s on 16 vCPUs (AMD EPYC).", "Our DFT code, r²SCAN+rVV10 single point with band energies, 3 runs (9 atoms, 98 k-points): from 9 s (bands at 12 k-points) to 21 s (bands at 67 k-points) on 4 vCPUs (AMD EPYC), summing to 47 s.", "Our DFT code, r²SCAN+rVV10+SOC single point with band energies (9 atoms, 36 k-points, bands at 11 k-points): 8 s on 16 vCPUs (AMD EPYC).", "Together these used 12 vCPU-minutes."]}}